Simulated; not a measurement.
{"material": "amorphous Sb₂₉Ge₂₁S₅₀", "nominal_atomic_percent": {"Ge": 21.0, "S": 50.0, "Sb": 29.0}, "how_its_cells_were_made": "A learned potential (a NEP) cooled 6 melts of about 100 atoms (starting temperature 1200 K) at 0.7 K/ps, under 0.3 GPa, and another, PET-MAD, annealed them. VASP, in r²SCAN+rVV10 without spin, then relaxed each glass's atoms and volume at 0 K. The melts were cooled under a load, which was chosen to bring six trial glasses near their measured densities. So fast a quench leaves more disorder than a real glass has, and the composition may really crystallise or unmix.", "cell": "Number 5 of 6. One cell's values scatter about the glass's.", "atoms_in_the_cell": {"Ge": 21, "S": 49, "Sb": 28}, "structure": {"method": "A learned potential's quench, last relaxed in r²SCAN+rVV10 by our DFT code.", "cubic_cell_side_angstrom": 13.822, "positions_angstrom": {"Ge": [[9.2, 1.36, 2.29], [1.13, 9.59, 4.14], [9.81, 12.34, 9.31], [12.7, 6.09, 5.26], [9.75, 2.02, 8.1], [2.64, 10.2, 10.84], [12.38, 2.9, 1.03], [12.06, 2.33, 10.5], [5.9, 12.23, 10.15], [6.02, 10.79, 13.01], [10.8, 9.72, 0.91], [1.0, 2.99, 9.31], [6.39, 2.86, 6.98], [11.14, 8.28, 7.96], [1.18, 7.16, 12.66], [10.87, 5.36, 2.98], [4.9, 4.24, 9.35], [13.18, 1.3, 8.6], [7.7, 5.84, 7.82], [7.89, 8.63, 6.41], [4.39, 0.38, 5.53]], "S": [[11.56, 7.35, 3.79], [4.9, 12.59, 6.96], [4.3, 13.4, 3.49], [10.24, 7.57, 0.86], [11.97, 6.29, 7.37], [9.92, 10.3, 2.86], [2.56, 1.39, 6.3], [1.94, 9.42, 12.98], [6.51, 7.99, 8.11], [7.74, 11.12, 8.79], [2.5, 1.86, 10.53], [12.84, 10.1, 4.8], [7.16, 12.49, 12.11], [13.02, 10.01, 1.11], [2.31, 9.74, 6.07], [8.1, 6.74, 5.22], [5.03, 6.87, 3.51], [10.66, 2.56, 13.47], [11.63, 4.17, 4.76], [10.24, 3.42, 9.78], [5.48, 4.9, 7.03], [5.84, 5.84, 13.27], [10.55, 10.74, 12.8], [7.3, 9.24, 13.81], [2.56, 6.91, 10.75], [11.85, 1.71, 2.86], [1.96, 11.12, 2.74], [13.54, 4.02, 10.86], [6.85, 10.19, 5.23], [9.96, 9.49, 6.52], [2.72, 12.44, 11.68], [11.03, 12.5, 6.99], [0.51, 2.25, 0.22], [8.93, 13.62, 4.05], [4.47, 11.65, 0.5], [0.17, 13.33, 4.39], [13.74, 13.19, 9.58], [12.73, 9.69, 8.67], [12.8, 7.99, 11.68], [8.46, 0.36, 8.86], [1.85, 4.51, 7.94], [12.47, 5.05, 1.36], [9.84, 7.31, 9.44], [8.58, 3.3, 6.68], [6.09, 1.75, 5.11], [5.1, 10.03, 11.03], [7.21, 4.95, 10.05], [5.54, 2.01, 8.79], [9.65, 13.38, 0.84]], "Sb": [[4.85, 1.65, 12.53], [2.88, 1.14, 2.22], [8.09, 4.85, 13.46], [7.63, 2.17, 12.56], [6.25, 7.14, 10.72], [10.47, 6.76, 12.35], [8.23, 12.02, 2.33], [6.37, 1.23, 1.16], [4.77, 3.4, 2.3], [1.06, 1.81, 4.4], [8.63, 8.75, 11.36], [4.25, 10.27, 2.53], [11.33, 0.47, 12.28], [13.79, 13.68, 13.75], [13.14, 10.31, 12.48], [13.38, 11.33, 6.89], [1.09, 7.42, 2.63], [1.52, 5.73, 4.84], [7.35, 7.48, 2.97], [3.91, 4.22, 13.48], [7.33, 12.28, 6.59], [2.43, 13.43, 9.52], [3.73, 7.62, 1.52], [2.86, 7.43, 6.77], [11.65, 1.02, 6.45], [12.3, 13.12, 2.47], [8.25, 4.71, 2.54], [0.96, 6.66, 8.92]]}}, "density": {"method": "The volume that VASP's r²SCAN+rVV10 gave after the learned potential's quench.", "known_error": "It was about 4% under the measured density in 32 chalcogenide glasses and films.", "g_per_cm3": 4.09}, "thermal_conductivity": {"method": "Calculated by the harmonic theory of Allen and Feldman, in r²SCAN+rVV10 without spin, by our plane-wave PAW DFT code. That relaxed the cell's atoms again at its volume, to 0.003 eV/Å, and found its force constants by perturbation theory, at 300 eV and Γ. They were interpolated to 4×4×4 wavevectors, with the long-ranged forces of the Born charges. A mode's diffusivity sums its couplings to the others by the heat flux, and we gave that sum's delta function a Gaussian's standard deviation of 0.51 meV, which is four spacings of the lower half of the modes. The modes have Bose–Einstein statistics, and the structure is frozen at every temperature. Anharmonicity, the long free paths of sound waves, any electrons' heat and a film's interfaces are left out.", "known_error": "It usually reads low, and it failed its check on changes. For about 35 chalcogenide glasses and films at room temperature, it gave a median of about 0.75 of the measured value, and 0.6 to 1.15 for eight in ten. Most bulk selenides read about 0.7, as did Ge₂Sb₂Te₅, the best-measured film, while one laboratory's films and two Te-rich glasses mostly read high. It followed the changes among bulk Ge–Ga–Se glasses, but among like tellurides it did worse than assuming none. Other temperatures are unchecked, and many such glasses soften or crystallise below 600 K.", "at_300_k_w_per_m_k": 0.176, "along_x_y_and_z_at_300_k_w_per_m_k": [0.187, 0.176, 0.166], "by_temperature_w_per_m_k": {"100 K": 0.148, "150 K": 0.163, "200 K": 0.17, "250 K": 0.174, "300 K": 0.176, "400 K": 0.179, "500 K": 0.18, "600 K": 0.181}}, "dielectric_response": {"method": "Perturbation theory in r²SCAN+rVV10 by our DFT code, on one shifted k-point, with the ions' part from the harmonic modes at Γ. One soft mode can dominate that part in a cell.", "known_error": "These weren't checked against measurements, and defect levels in a quenched cell's gap can inflate them. In 99 chalcogenide cells the electronic constant was a median 6% above that of a method in VASP, and the static one 9%.", "electronic_dielectric_constant": 9.05, "static_dielectric_constant": 16.6, "mean_born_charges_e": {"Ge": 2.41, "S": -1.98, "Sb": 1.65}}, "run_times": ["r²SCAN+rVV10 relaxation, perturbation theory with a field and Allen–Feldman sums in our DFT code (98 atoms): 719 s on 16 vCPUs (AMD EPYC)."]}